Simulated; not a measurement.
{"formula": "MnAl6", "space_group": "Cmcm", "property": "dilute substitutional solute", "of": {"solute": "Sn"}, "method": {"name": "r²SCAN supercell, relaxed in a fixed cell and corrected for its strain", "program": "dft", "known_error": "In pure non-magnetic metals, plain r²SCAN missed 22 measured heats of solution by 0.13 eV on average and up to 0.5, 32 changes of volume by 0.6 Å³ and up to 3.8, with transition metals' the worst, and 18 bindings with a vacancy by 0.07 eV and up to 0.2, and all three heats at saturation were 0.3 to 0.7 eV too high; no compound was checked; no magnet was checked in this functional."}, "notes": ["One atom of Sn took the place of one of Al or Mn in an antiferromagnetic supercell of 56 atoms that repeats every 9.9 Å, and the atoms were relaxed in the fixed cell. Each of four unlike sites was calculated.", "An element's sites are numbered in the order in which the structure lists them.", "The remaining notes are on the crystal's structure and ground state.", "r²SCAN can give a metal moments that are too large, or that the real one lacks, and can choose the wrong order."], "structure": {"cell": {"a": 7.502, "b": 6.427, "c": 8.816}, "sites": [["Mn", "4c", 0, 0.0382, 0.25], ["Al", "8e", 0.1748, 0, 0], ["Al", "8f", 0, 0.3582, 0.1001], ["Al", "8g", 0.1834, 0.711, 0.25]], "relaxed_in": "r²SCAN", "starting_structure": "a calculated one from the Materials Project"}, "values": {"replaces": "Al", "site": ["Al", "8g", 0.1834, 0.711, 0.25], "heat_of_solution_from_its_element_eV": 0.89, "chemical_potential_of_the_replaced_atom_for_that_heat_from_its_element_eV": 0.0, "heat_of_solution_at_saturation_eV": 0.89, "change_of_volume_Å3_per_solute_atom": 7.2}, "ground_state": {"method": "r²SCAN", "program": "dft", "energy_above_hull_meV_per_atom": 16, "magnetic_order": "antiferromagnetic"}, "notes_on_the_results": {"notes": ["Its heat of solution on Al3 is 0.89 eV, counted from grey Sn (space group Fd-3m). That is for the growth of the host that favours the solute most, with a chemical potential, counted from the element at 0 K, of 0.00 eV for Al, in equilibrium with elemental Al. The heat would be 1.02 eV on Al1, 1.21 eV on Al2 and 2.70 eV on Mn, in the growth that favours each. None of the compounds of Sn that were calculated would form first in that growth, so the heat at saturation is the same. The higher the heat at saturation, the less dissolves. r²SCAN puts grey tin about 0.1 eV too low beside the metal, which raises a heat that is counted from it.", "With the Sn on Al3, relaxing moves the nearest atoms: 2 Mn by 0.03 Å outwards on average; 9 Al by 0.02 to 0.13 Å outwards. The Sn ends 0.10 Å off the site, and as nearest neighbours has 2 Mn at 2.56 to 2.69 Å and 9 Al at 2.80 to 2.99 Å. By the cell's stress and the host's bulk modulus, each atom of Sn would swell the crystal by 7.2 Å³, or 48% of a mean atom's volume. For the fixed cell's strain, 0.01 eV has been taken off its energy there. The Sn has next to no moment.", "On Al1 the Sn would change the volume by +8.2 Å³, and has 2 Mn at 2.65 Å and 9 Al at 2.75 to 2.96 Å. On Al2 it would change the volume by +9.1 Å³, and has 1 Mn at 2.56 Å and 10 Al at 2.62 to 3.00 Å. On Mn it would change the volume by +21.9 Å³, and has 10 Al at 2.67 to 2.92 Å.", "No site between the atoms was calculated. Each cell was relaxed again after the Sn had been pushed 0.3 Å off its place, so that no symmetry could hold it. That gained no more than 0.02 eV. A lower form may still have been missed. Zero-point motion and the entropy of vibrations are left out."]}, "run_times": {"this_property": ["Choice of a supercell: 2 s on 16 vCPUs (Intel Xeon).", "r²SCAN single point (14 atoms, 768 k-points, spin-polarised): 29 s on 16 vCPUs (AMD EPYC).", "r²SCAN single point, 6 runs (spin-polarised): from 30 s (14 atoms, 768 k-points) to 5.7 min (56 atoms, 192 k-points) on 16 vCPUs (AMD EPYC), summing to 15 min.", "r²SCAN relaxation in a fixed cell, 12 runs (56 atoms, 3×3×3 k-mesh, spin-polarised): from 51 s to 89 s (both of those: 5 steps) on 16 vCPUs (AMD EPYC), summing to 15 min.", "Together these used 8.1 vCPU-hours.", "Its runs, timed or not, include those on the perfect crystal, but not any shared ones behind its elements' energies and its competing phases."]}}